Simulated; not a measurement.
{"material": "amorphous Si₄O₅N₂", "defect": "Os in place of Si", "method": "These results are calculated by density functional theory, in the hybrid HSE06 unless a key names another functional. The film is modelled by 6 periodic cells, with no surface, which were chosen from 32 for a low energy, a wide gap and few dangling bonds. First learned NEP potentials quenched them from the melt at about 4 K/ps and a chosen density, with springs against gas molecules, and the learned PET-MAD-S 1.6 annealed those. r²SCAN then aged each by keeping whichever of over 100 local disturbances lowered it, and r²SCAN+rVV10 relaxed it to zero stress. Plain r²SCAN then relaxed its atoms once more. Each site is a random Si atom of a cell. The film only relaxes about the defect, and isn't melted or annealed with it, so an impurity that was there during growth may be bonded otherwise. Our plane-wave PAW DFT code relaxed each charge at fixed volume and spin, first in r²SCAN (500 eV) from distorted starts and from the neighbouring charges' structures, and then in HSE06 (450 eV) from the best of those, at the k-point (¼, ¼, ¼), with Γ too for the band edges. Spin–orbit coupling and zero-point motion are left out. Charged cells have Kumagai and Oba's correction, and vertical levels that of Gake et al., both in our own code, with the film's dielectric constants from perturbation theory in r²SCAN, at Γ in one to three of its cells.", "known_error": "In our tests, mostly on vacancies, H and main-group guests in oxides and nitrides, a site's thermodynamic level in HSE06 moved by 0.05 eV in VASP at the same structures (root mean square), by 0.2 in a cell four times as large, and by 0.2 with 60% more starts, which moved a mean of six sites by 0.1. Most hardly moved, and a few by 1 eV or more. Those starts moved HSE06's vertical levels by 0.4 eV, and formation energies in both HSE06 and r²SCAN by 0.2, apart from two sites in Si₃N₄. Where we compared them, HSE06's gaps of such cells lay from about 1.5 eV under measured ones (SiO₂ and AlN) to about 1 over (Nb₂O₅), so whether a level near an edge is in a real film's gap isn't settled.", "check_against_measurements": "We found no measured level of an identified defect in an amorphous nitride. In HSE06, eleven vertical levels in amorphous oxides were 0.9 eV from measured absorption, photoemission and detrapping energies (root mean square), which misses our bar of 0.6, though an absorption also has the attraction that these leave out. The error in a change was 1.2 eV, against 2.1 for predicting none. HSE06's thermodynamic levels in two silicate glasses failed against redox potentials in melts: under 80% of pairs were in order, and changes were worse than predicting none. A melt compensates each charge and these cells don't, and the errors follow the defect's charge, by about 1 eV for each unit.", "warnings": ["Some of these results are doubtful; see the notes after them."], "definitions": "A level is the Fermi level at which two relaxed charges are equal in energy, whatever barrier lies between them. A vertical level keeps the atoms of its first charge, and has no attraction between electron and hole. Each method's edges are its own highest filled and lowest empty levels of the same cell with nothing added. They can be tail states, and they and the film's own traps can lie on the miscoordinated atoms that a fast quench leaves. U is the level at which a charge gains an electron less that at which it loses one. It is given only at sites where every carrier is on or beside the defect, and the spin on the Os changes in both steps with no bond between anions made or broken, so its mean needn't be the difference of the mean levels. A carrier counts as spread if under about half of it lies in a sphere of 15 atoms' volume. So small a cell can't hold a shallow, hydrogen-like state. A state with no unpaired electron is spin-restricted. Each method has its own state of each charge, which is the lowest that it found, except that one with a spread carrier has to be 0.7 eV lower to count, and one with a carrier trapped elsewhere 0.5 eV. Charges that weren't tried can be lower, as the film itself can trap further carriers. A bond is any contact within 0.45 Å of the covalent radii's sum that no third atom bridges at over 80°. Formation energies have the Fermi level at the method's own valence edge, and exchange atoms with hcp Os and Si. They leave out what the glass itself gained, where undoing the defect shows a gain. If the Os held all the change, its formal valence would be the charge plus 4.", "charges_tried": ["+2", "+1", "0", "−1", "−2"], "sites": 6, "levels": [{"charges": "+2/+1", "above_valence_edge_in_hse06_ev": {"mean": -0.15, "standard_deviation": 0.18, "sites": 6}, "below_conduction_edge_in_hse06_ev": {"mean": 5.61, "standard_deviation": 0.42, "sites": 6}, "above_valence_edge_by_site_in_hse06_ev": [-0.3, -0.38, -0.01, 0.11, -0.2, -0.13], "above_valence_edge_where_all_carriers_are_on_or_beside_the_defect_in_hse06_ev": {"mean": -0.13, "standard_deviation": 0.18, "sites": 4}, "above_valence_edge_in_r2scan_ev": {"mean": -0.77, "standard_deviation": 0.3, "sites": 6}, "notes_on_hse06": ["At 5 of the 6 sites it lies below the valence edge, so charge +2 is at best metastable.", "At 2 of the 6 sites a carrier lies mainly on the film's atoms beyond the defect's first neighbours at charge +2, in a trap that the film has anyway or that the defect made."]}, {"charges": "+1/0", "above_valence_edge_in_hse06_ev": {"mean": 1.52, "standard_deviation": 0.34, "sites": 6}, "below_conduction_edge_in_hse06_ev": {"mean": 3.93, "standard_deviation": 0.29, "sites": 6}, "above_valence_edge_by_site_in_hse06_ev": [1.81, 1.14, 1.1, 1.51, 1.68, 1.89], "above_valence_edge_in_r2scan_ev": {"mean": 1.03, "standard_deviation": 0.31, "sites": 6}}, {"charges": "0/−1", "above_valence_edge_in_hse06_ev": {"mean": 3.06, "standard_deviation": 0.38, "sites": 6}, "below_conduction_edge_in_hse06_ev": {"mean": 2.4, "standard_deviation": 0.28, "sites": 6}, "above_valence_edge_by_site_in_hse06_ev": [3.15, 3.09, 2.92, 3.22, 2.41, 3.55], "above_valence_edge_in_r2scan_ev": {"mean": 2.36, "standard_deviation": 0.36, "sites": 6}}, {"charges": "−1/−2", "above_valence_edge_in_hse06_ev": {"mean": 4.35, "standard_deviation": 0.71, "sites": 6}, "below_conduction_edge_in_hse06_ev": {"mean": 1.1, "standard_deviation": 0.69, "sites": 6}, "above_valence_edge_by_site_in_hse06_ev": [5.28, 3.64, 4.22, 3.47, 4.81, 4.7], "above_valence_edge_in_r2scan_ev": {"mean": 3.49, "standard_deviation": 0.85, "sites": 6}}], "vertical_levels": [{"from_charge": "+2", "to_charge": "+1", "above_valence_edge_in_hse06_ev": {"mean": 0.93, "standard_deviation": 0.48, "sites": 4}, "below_conduction_edge_in_hse06_ev": {"mean": 4.66, "standard_deviation": 0.6, "sites": 4}, "above_valence_edge_by_site_in_hse06_ev": [0.63, null, null, 1.64, 0.69, 0.75], "notes_on_hse06": ["At 2 of the 6 sites there is no value, as a carrier lay away from the defect, the orbital nearest the gap wasn't the defect's, the changed state wasn't found on it, or a calculation failed. The mean leaves such sites out."]}, {"from_charge": "+1", "to_charge": "+2", "above_valence_edge_in_hse06_ev": {"mean": -1.06, "standard_deviation": 0.08, "sites": 4}, "below_conduction_edge_in_hse06_ev": {"mean": 6.65, "standard_deviation": 0.38, "sites": 4}, "above_valence_edge_by_site_in_hse06_ev": [-1.09, null, null, -1.16, -1.05, -0.96], "notes_on_hse06": ["At 4 of the 6 sites it lies within the valence band.", "At 2 of the 6 sites there is no value, as a carrier lay away from the defect, the orbital nearest the gap wasn't the defect's, the changed state wasn't found on it, or a calculation failed. The mean leaves such sites out."]}, {"from_charge": "+1", "to_charge": "0", "above_valence_edge_in_hse06_ev": {"mean": 2.45, "standard_deviation": 0.37, "sites": 6}, "below_conduction_edge_in_hse06_ev": {"mean": 3.01, "standard_deviation": 0.27, "sites": 6}, "above_valence_edge_by_site_in_hse06_ev": [2.82, 2.05, 1.95, 2.46, 2.56, 2.83]}, {"from_charge": "0", "to_charge": "+1", "above_valence_edge_in_hse06_ev": {"mean": 0.42, "standard_deviation": 0.34, "sites": 6}, "below_conduction_edge_in_hse06_ev": {"mean": 5.03, "standard_deviation": 0.28, "sites": 6}, "above_valence_edge_by_site_in_hse06_ev": [0.44, 0.24, 0.27, 0.63, -0.01, 0.96], "notes_on_hse06": ["At 1 of the 6 sites it lies within the valence band."]}, {"from_charge": "0", "to_charge": "−1", "above_valence_edge_in_hse06_ev": {"mean": 4.55, "standard_deviation": 0.62, "sites": 6}, "below_conduction_edge_in_hse06_ev": {"mean": 0.9, "standard_deviation": 0.57, "sites": 6}, "above_valence_edge_by_site_in_hse06_ev": [4.64, 5.02, 4.71, 4.47, 3.37, 5.11]}, {"from_charge": "−1", "to_charge": "0", "above_valence_edge_in_hse06_ev": {"mean": 1.64, "standard_deviation": 0.32, "sites": 6}, "below_conduction_edge_in_hse06_ev": {"mean": 3.82, "standard_deviation": 0.22, "sites": 6}, "above_valence_edge_by_site_in_hse06_ev": [1.88, 1.29, 1.26, 2.02, 1.55, 1.81]}, {"from_charge": "−1", "to_charge": "−2", "above_valence_edge_in_hse06_ev": {"mean": 5.83, "standard_deviation": 0.48, "sites": 6}, "below_conduction_edge_in_hse06_ev": {"mean": -0.37, "standard_deviation": 0.15, "sites": 6}, "above_valence_edge_by_site_in_hse06_ev": [6.43, 5.82, 5.21, 6.09, 5.3, 6.1], "notes_on_hse06": ["At all 6 sites it lies within the conduction band."]}, {"from_charge": "−2", "to_charge": "−1", "above_valence_edge_in_hse06_ev": {"mean": 2.95, "standard_deviation": 0.81, "sites": 6}, "below_conduction_edge_in_hse06_ev": {"mean": 2.5, "standard_deviation": 0.79, "sites": 6}, "above_valence_edge_by_site_in_hse06_ev": [4.11, 1.79, 3.23, 2.32, 3.28, 3.0]}], "u_by_charge_in_hse06_ev": {"+1": {"mean": 1.85, "standard_deviation": 0.31, "sites": 4}, "0": {"mean": 1.53, "standard_deviation": 0.45, "sites": 6}, "−1": {"mean": 1.3, "standard_deviation": 0.85, "sites": 6}}, "states_in_hse06": [{"charge": "+2", "sites_by_where_its_carriers_lie": {"on or beside the defect": 4, "some trapped elsewhere in the film": 2}, "sites_where_it_is_the_lowest_of_the_charges_tried_somewhere_in_the_gap": 1, "sites_by_unpaired_electrons": {"0": 4, "2": 2}, "sites_by_element_with_most_spin": {"Os": 1, "N": 1}, "the_guests_spin_and_bonds_are_of": "the 4 of these sites with no carrier elsewhere", "bonds_of_the_added_Os": {"O": {"mean_number": 2.5, "mean_length_angstrom": 1.88}, "N": {"mean_number": 1.8, "mean_length_angstrom": 1.82}}, "formation_energy_in_r2scan_ev": {"mean": 7.69, "standard_deviation": 1.21, "sites": 6}}, {"charge": "+1", "sites_by_where_its_carriers_lie": {"on or beside the defect": 6}, "sites_where_it_is_the_lowest_of_the_charges_tried_somewhere_in_the_gap": 6, "sites_by_unpaired_electrons": {"1": 6}, "sites_by_element_with_most_spin": {"Os": 6}, "spin_on_the_added_Os_where_the_state_has_unpaired_electrons": {"mean": 0.62, "standard_deviation": 0.03, "sites": 6}, "bonds_of_the_added_Os": {"O": {"mean_number": 2.7, "mean_length_angstrom": 1.96}, "N": {"mean_number": 1.8, "mean_length_angstrom": 1.87}}, "formation_energy_in_r2scan_ev": {"mean": 6.92, "standard_deviation": 0.98, "sites": 6}}, {"charge": "0", "sites_by_where_its_carriers_lie": {"on or beside the defect": 6}, "sites_where_it_is_the_lowest_of_the_charges_tried_somewhere_in_the_gap": 6, "sites_by_unpaired_electrons": {"0": 5, "2": 1}, "sites_by_element_with_most_spin": {"Os": 1}, "spin_on_the_added_Os_where_the_state_has_unpaired_electrons": {"mean": 1.39, "sites": 1}, "bonds_of_the_added_Os": {"O": {"mean_number": 2.7, "mean_length_angstrom": 2.02}, "N": {"mean_number": 1.8, "mean_length_angstrom": 1.91}}, "formation_energy_in_r2scan_ev": {"mean": 7.95, "standard_deviation": 0.81, "sites": 6}}, {"charge": "−1", "sites_by_where_its_carriers_lie": {"on or beside the defect": 6}, "sites_where_it_is_the_lowest_of_the_charges_tried_somewhere_in_the_gap": 6, "sites_by_unpaired_electrons": {"3": 4, "1": 2}, "sites_by_element_with_most_spin": {"Os": 6}, "spin_on_the_added_Os_where_the_state_has_unpaired_electrons": {"mean": 1.7, "standard_deviation": 0.81, "sites": 6}, "bonds_of_the_added_Os": {"O": {"mean_number": 2.2, "mean_length_angstrom": 1.98}, "N": {"mean_number": 1.8, "mean_length_angstrom": 2.02}, "Si": {"mean_number": 0.2, "mean_length_angstrom": 2.37}}, "formation_energy_in_r2scan_ev": {"mean": 10.31, "standard_deviation": 0.95, "sites": 6}}, {"charge": "−2", "sites_by_where_its_carriers_lie": {"on or beside the defect": 6}, "sites_where_it_is_the_lowest_of_the_charges_tried_somewhere_in_the_gap": 6, "sites_by_unpaired_electrons": {"2": 3, "0": 2, "4": 1}, "sites_by_element_with_most_spin": {"Os": 4}, "spin_on_the_added_Os_where_the_state_has_unpaired_electrons": {"mean": 1.85, "standard_deviation": 0.74, "sites": 4}, "bonds_of_the_added_Os": {"O": {"mean_number": 2.0, "mean_length_angstrom": 1.97}, "N": {"mean_number": 1.8, "mean_length_angstrom": 2.07}, "Si": {"mean_number": 0.8, "mean_length_angstrom": 2.35}}, "formation_energy_in_r2scan_ev": {"mean": 13.8, "standard_deviation": 1.11, "sites": 6}}], "film": {"cells": 6, "atoms_in_a_cell": {"N": 20, "O": 50, "Si": 40}, "atoms_of_all_its_cells_by_number_of_bonds_in_r2scan": {"N": {"2": 3, "3": 117}, "O": {"2": 298, "3": 2}, "Si": {"3": 1, "4": 239}}, "density_in_r2scan_rvv10_g_per_cm3": 2.5, "static_dielectric_constant_in_r2scan": 4.69, "electronic_dielectric_constant_in_r2scan": 2.55, "gap_in_hse06_ev": 5.45, "gap_in_r2scan_ev": 4.48, "cells_found_to_trap_one_hole_stably_with_nothing_added_in_hse06": "6 of 6", "level_of_that_hole_above_valence_edge_in_hse06_ev": {"mean": 0.21, "standard_deviation": 0.18, "sites": 6}, "cells_found_to_trap_one_electron_stably_with_nothing_added_in_hse06": "6 of 6", "level_of_that_electron_above_valence_edge_in_hse06_ev": {"mean": 4.62, "standard_deviation": 0.86, "sites": 6}}, "notes_on_the_results": {"warnings": ["HSE06 often shares a hole between two O in silica, as at five of our six sites of Al there, where spin resonance finds it on one."]}, "run_times": ["a batch of r²SCAN relaxations in our DFT code, 143 runs (110 atoms): 12 to 1,227 s each on 16 vCPUs (AMD EPYC).", "a batch of r²SCAN single points in our DFT code, 6 runs (110 atoms): 8 to 16 s each on 16 vCPUs (AMD EPYC).", "a batch of HSE06 relaxations in our DFT code, 45 runs (110 atoms): 63 to 1,329 s each on 16 vCPUs (AMD EPYC, Intel Xeon).", "a batch of HSE06 single points in our DFT code, 12 runs (110 atoms): 26 to 2,114 s each on 16 vCPUs (AMD EPYC)."]}